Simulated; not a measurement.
{"formula": "C8H18ClLiN2O4", "space_group": "Fdd2", "property": "band gap under pressure", "method": {"name": "r²SCAN+rVV10, from cells of slightly less and more volume with the shape and atoms relaxed, at 0 K", "program": "dft", "known_error": "In our tests of r²SCAN on nine mostly stiff crystals without moments, the gap's dE/d ln V was on average 1.0 eV from the measured one and its dE/dP 7 meV per GPa, though a soft crystal's error per GPa can be many times that."}, "notes": ["The remaining notes are on the crystal's structure and ground state.", "The gap in r²SCAN+rVV10 is typically 20 to 30% too narrow, by our tests."], "caution": "Some of these results are doubtful; see the notes after them.", "values": {"gap_slope_with_pressure_meV_per_GPa": 70.1, "gap_slope_with_log_volume_eV": -0.96, "least_direct_gap_slope_with_log_volume_eV": -0.93, "hydrostatic_bulk_modulus_GPa": 13.7}, "structure": {"cell": {"a": 14.112, "b": 14.493, "c": 12.154}, "sites": [["Li", "8a", 0, 0, 0.0014], ["C", "16b", 0.0198, 0.1938, 0.3844], ["C", "16b", 0.079, 0.2506, 0.0362], ["C", "16b", 0.0931, 0.2317, 0.562], ["C", "16b", 0.1022, 0.1651, 0.1028], ["O", "16b", 0.0542, 0.0936, 0.0908], ["O", "16b", 0.0763, 0.4225, 0.4144], ["N", "16b", 0.0158, 0.2542, 0.4832], ["H", "16b", 0.008, 0.1229, 0.4112], ["H", "16b", 0.0358, 0.2842, 0.8279], ["H", "16b", 0.0297, 0.3224, 0.4576], ["H", "16b", 0.0892, 0.2014, 0.3468], ["H", "16b", 0.0838, 0.1605, 0.5886], ["H", "16b", 0.0823, 0.3134, 0.0856], ["H", "16b", 0.0888, 0.2788, 0.6315], ["H", "16b", 0.0897, 0.4912, 0.7695], ["H", "16b", 0.117, 0.0055, 0.7214], ["Cl", "8a", 0, 0, 0.5668]], "relaxed_in": "r²SCAN+rVV10", "starting_structure": "a measured one from the Crystallography Open Database"}, "ground_state": {"method": "r²SCAN+rVV10", "program": "dft", "energy_above_hull_meV_per_atom": 123, "band_gap_eV": 5.13, "magnetic_order": "none"}, "notes_on_the_results": {"notes": ["With 2% less and more volume (steps of 0.02 in ln V), and the shape and atoms relaxed, the pressure changes by +0.28 and −0.26 GPa, which is a bulk modulus of 13.7 GPa. Each 1% of volume changes a by −0.01%, b by 0.26% and c by 0.75%.", "The r²SCAN+rVV10 gap changes by +21 meV when squeezed and by −17 meV when stretched, so dE/d ln V is −0.96 eV and dE/dP is 70.1 meV per GPa.", "The least direct gap changes by +20 meV when squeezed and by −17 meV when stretched, so its dE/d ln V is −0.93 eV and its dE/dP is 68.1 meV per GPa.", "A slope of under 1 eV in the volume is within the method's error, so even its sign is unsure."]}, "run_times": {"this_property": ["r²SCAN+rVV10 relaxation in a fixed cell, 6 runs (68 atoms, 4×4×4 k-mesh): from 24 s (1 step) to 83 s (8 steps) on 16 vCPUs (AMD EPYC), summing to 4.9 min.", "r²SCAN+rVV10 single point with band energies, 3 runs (68 atoms, 16 k-points): from 18 s (bands at 14 k-points) to 29 s (bands at 33 k-points) on 16 vCPUs (AMD EPYC), summing to 68 s.", "Together these used 97 vCPU-minutes."]}}